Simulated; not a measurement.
{"formula": "InSe3", "space_group": "P1", "property": "Seebeck coefficient against doping and temperature", "of": {"carriers": "electrons"}, "method": {"name": "Boltzmann equation at a constant relaxation time, on r²SCAN's bands with spin–orbit coupling and without rVV10", "program": "The DFT code and BoltzTraP2 26.3.1", "known_error": "In our tests on 18 doped crystals with gaps under 1 eV in r²SCAN, it missed 76 measured coefficients by 24 μV/K in the median, and nine in ten by under 100. Our checks add no k-points between the lines that a note describes, so a value can occasionally be off by several times what they show, above all where many bands cross near an edge, as in a supercell."}, "notes": ["Each mass is that of one parabolic band with as many electrons and the same conductivity or Seebeck coefficient. Those are of the electrons alone, and count the undoped crystal's own among them.", "The values without an axis are for grains of all orientations side by side. In so low a symmetry the axes are the conductivity's principal ones, which are found anew at each doping and temperature.", "While one sign of carrier conducts, the coefficient depends on how the relaxation time changes with energy, and not on its length. The second set of values has scattering in proportion to the density of states, which in doped crystals missed measurements by more, nearly always falling short, and sometimes had the wrong sign.", "Doping only moves the Fermi level in the static crystal's bands, which is crude at 10²¹ per cm³. Phonon drag and polarons are left out, and whether the crystal can be so doped or so heated isn't calculated."], "caution": "Some of these results are doubtful; see the notes after them.", "structure": {"cell": {"a": 4.08, "b": 6.962, "c": 8.953, "alpha": 69.69, "beta": 78.94, "gamma": 77.81}, "sites": [["In", "1a", 0, 0, 0], ["In", "1a", 0.4384, 0.7102, 0.3878], ["Se", "1a", 0.03, 0.6368, 0.2178], ["Se", "1a", 0.0359, 0.0206, 0.7051], ["Se", "1a", 0.2864, 0.4695, 0.6763], ["Se", "1a", 0.3289, 0.1021, 0.3473], ["Se", "1a", 0.3964, 0.2156, 0.0603], ["Se", "1a", 0.8138, 0.7211, 0.724]], "relaxed_in": "r²SCAN+rVV10", "starting_structure": "a calculated one from the Alexandria database"}, "values": {"net_doping_per_cm3": [1e+18, 1e+19, 1e+20, 1e+21], "seebeck_coefficient_microvolt_per_K": {"300 K": [-388, -210, -90, -18], "600 K": [-518, -326, -160, -42], "900 K": [-489, -390, -209, -64]}, "seebeck_coefficient_with_scattering_by_density_of_states_microvolt_per_K": {"300 K": [null, null, -34, 1], "600 K": [-414, -224, -76, -5], "900 K": [-453, -292, -120, -14]}, "seebeck_coefficient_by_axis_microvolt_per_K": {"best conducting": {"300 K": [null, -214, -95, -6], "600 K": [-524, -331, -163, -24], "900 K": [-545, -391, -205, -46]}, "second": {"300 K": [-384, -205, -82, -34], "600 K": [-509, -316, -153, -62], "900 K": [-385, -386, -209, -83]}, "third": {"300 K": [-380, -201, -81, -37], "600 K": [-510, -318, -160, -68], "900 K": [-454, -396, -223, -92]}}, "conductivity_over_relaxation_time_1e18_per_ohm_m_s": {"300 K": [0.085, 0.82, 7.1, 40], "600 K": [0.073, 0.72, 6.5, 38], "900 K": [0.086, 0.62, 5.7, 36]}, "conductivity_over_relaxation_time_by_axis_1e18_per_ohm_m_s": {"best conducting": {"300 K": [null, 1.4, 13, 69], "600 K": [0.13, 1.3, 12, 64], "900 K": [0.15, 1.1, 10, 59]}, "second": {"300 K": [0.066, 0.63, 5.1, 29], "600 K": [0.053, 0.52, 4.5, 28], "900 K": [0.065, 0.43, 3.9, 27]}, "third": {"300 K": [0.044, 0.42, 3.2, 22], "600 K": [0.035, 0.34, 2.9, 22], "900 K": [0.044, 0.29, 2.7, 21]}}, "undoped_seebeck_coefficient_microvolt_per_K": {"600 K": -512, "900 K": -360}, "undoped_seebeck_coefficient_with_scattering_by_density_of_states_microvolt_per_K": {"600 K": -722, "900 K": -483}, "undoped_seebeck_coefficient_by_axis_microvolt_per_K": {"best conducting": {"600 K": -758, "900 K": -546}, "second": {"600 K": -44, "900 K": 12}, "third": {"600 K": -630, "900 K": -483}}, "undoped_conductivity_over_relaxation_time_1e18_per_ohm_m_s": {"600 K": 0.0017, "900 K": 0.05}, "undoped_conductivity_over_relaxation_time_by_axis_1e18_per_ohm_m_s": {"best conducting": {"600 K": 0.0026, "900 K": 0.078}, "second": {"600 K": 0.0016, "900 K": 0.047}, "third": {"600 K": 0.00085, "900 K": 0.025}}, "undoped_carriers_of_each_sign_per_cm3": {"600 K": 1.9e+16, "900 K": 6.5e+17}, "fermi_level_above_the_conduction_band_bottom_eV": {"300 K": [-0.04, 0.03, 0.14, 0.4], "600 K": [-0.16, -0.04, 0.11, 0.39], "900 K": [-0.29, -0.13, 0.07, 0.38]}, "conductivity_mass_in_electron_masses": {"300 K": [0.33, 0.34, 0.4, 0.71], "600 K": [0.39, 0.39, 0.43, 0.74], "900 K": [0.46, 0.46, 0.5, 0.79]}, "seebeck_mass_in_electron_masses": {"300 K": [0.44, 0.48, 0.68, 0.61], "600 K": [0.61, 0.62, 0.72, 0.7], "900 K": [0.7, 0.7, 0.74, 0.73]}, "highest_power_factor_over_relaxation_time_1e10_W_per_m_K2_s": {"300 K": 5.8, "600 K": 17, "900 K": 27}, "doping_at_that_power_factor_per_cm3": {"300 K": 2e+20, "600 K": 2e+20, "900 K": 2e+20}, "seebeck_coefficient_at_that_power_factor_microvolt_per_K": {"300 K": -72, "600 K": -129, "900 K": -155}, "with_a_coefficient_of_at_least_100_microvolt_per_K": {"highest_power_factor_over_relaxation_time_1e10_W_per_m_K2_s": {"300 K": 5.7}, "doping_at_that_power_factor_per_cm3": {"300 K": 8e+19}, "seebeck_coefficient_at_that_power_factor_microvolt_per_K": {"300 K": -100}}, "gap_of_these_bands_eV": 0.87}, "ground_state": {"method": "r²SCAN+rVV10", "program": "dft", "energy_above_hull_meV_per_atom": 63, "magnetic_order": "none"}, "notes_on_the_results": {"notes": ["The undoped crystal's own electrons and holes change the coefficient by 10 μV/K or more up to 10¹⁸ per cm³ at 900 K, and the second set's often at heavier doping and lower temperature too. Those values hang on the gap, and on giving electrons and holes the same relaxation time. r²SCAN usually makes a gap too narrow. HSE06 gives these bands a gap of 1.38 eV.", "The bands have a gap of 0.87 eV, against a gap of 0.93 eV without spin–orbit coupling.", "Within 0.3 eV of their bottom, the conduction bands have minima at a point near k = (0, 0.02, 0.31) (2 valleys, in one spin–orbit branch) and at a point near k = (0, 0.02, 0.31) (2 valleys, in one spin–orbit branch, 0.06 eV higher). Here k is in the reciprocal axes of the conventional cell. Valleys with a barrier of under 15 meV between them count as one. Where the coupling parts the spins, a valley that is named for a point may lie beside it. Where two bands cross, the interpolation can make the crossing look like a valley.", "The sums count the calculated bands' states within 1.2 eV of the band edges, with BoltzTraP2's limit on the Fermi function's argument (fd._FD_XMAX) set to 60. For the second set, our script finds the mean squared velocity at each energy in bins of 0.005 meV, on up to eight randomly shifted k-meshes.", "BoltzTraP2 interpolated the bands from 2,843 k-points that symmetry leaves distinct, and misses further points near the edges by about 1 meV. The crystal's lattice planes lie up to 8.3 Å apart, so each k-point near a band edge was put on a line of 16 across the zone, at right angles to those planes. As a check, the sums were repeated with lines of half as many, and with a Fourier series that is smoother from one line to the next, each time with other random shifts. That changes the given tables of Seebeck coefficients and conductivities by 5% or less, with a coefficient's size taken as at least 86 μV/K and at most 500. Any that it changes by over 5%, or doesn't give, is null, as is an axis's coefficient wherever its conductivity is. So is any mass or power factor that rests on one, or itself changes by over 10%, or whose best doping isn't settled.", "The undoped values hang on the gap, and the coefficient above all on the assumption that electrons and holes have the same relaxation time. At 600 K they hold only for a perfect crystal, since a real one's defects can outnumber so few carriers. At 300 K so few carriers cross the gap that they aren't given.", "The highest power factor is sought among the dopings of 10¹⁷ to 10²¹ per cm³ that give the coefficient the carriers' own sign, and leave the Fermi level within 0.5 eV of the gap. At 300 K its coefficient is under 100 μV/K in size, so the carriers' own conduction of heat would leave a poor thermoelectric.", "The remaining notes are on the crystal's structure and ground state.", "At its size, the gap in r²SCAN+rVV10 is typically 20 to 40% too narrow, by our tests, and can be under half the real one."]}, "run_times": {"this_property": ["r²SCAN single point, 2 runs (8 atoms): 11 s (48 k-points) and 47 s (160 k-points) on 4 vCPUs (Intel Xeon).", "r²SCAN single point with band energies, 3 runs (8 atoms, 48 k-points): from 12 s (bands at 47 k-points) to 39 s (bands at 153 k-points) on 4 vCPUs, summing to 78 s.", "r²SCAN+SOC single point with band energies, 3 runs (8 atoms, 48 k-points): from 32 s (bands at 82 k-points) to 84 s (bands at 273 k-points) on 16 vCPUs (AMD EPYC), summing to 3.3 min.", "r²SCAN+SOC single point with band energies, 10 runs (8 atoms, 48 k-points): from 65 s to 9.2 min (both of those: bands at 226 k-points) on 16 vCPUs (Intel Xeon), summing to 34 min.", "BoltzTraP2, band interpolation and Boltzmann transport, 3 runs (8 atoms, 14 bands): from 23 s (1,423 irreducible k-points) to 62 s (2,843 irreducible k-points) on 4 vCPUs (Intel Xeon), summing to 2.2 min.", "BoltzTraP2, band interpolation and search for valleys (8 atoms, 14 bands, 584 irreducible k-points): 5 s on 4 vCPUs (Intel Xeon).", "Together these used 10 vCPU-hours."]}}